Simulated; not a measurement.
{"formula": "Zr2SnC", "space_group": "P6_3/mmc", "property": "the elastic constants, and the bulk, shear and Young's moduli", "method": {"name": "small strains, starting from the crystal as relaxed in BLYP", "program": "our DFT code", "run_in": "BLYP", "as_run": ["Our DFT code strained the relaxed crystal, in BLYP."], "in_general": "The cell is strained slightly along each independent direction, its atoms are relaxed, and the elastic constants are read from the stresses, in the ground state's own method and magnetic order. The moduli are Hill's means for a dense polycrystal at 0 K. They say how a perfect crystal gives at first, and nothing of when it yields or breaks. Our DFT code, VASP or ABINIT gives the forces and stresses, and our own scripts fit the constants to them. Outside our DFT code they also relax the atoms, and they correct VASP's stress for its cutoff."}, "notes": ["Our DFT code strained the relaxed crystal, in BLYP."], "values": {"bulk_modulus_in_GPa": 115, "shear_modulus_in_GPa": 71, "Young's_modulus_in_GPa": 176}, "structure": {"cell": {"a": 3.435, "c": 14.825}, "sites": [["Zr", "4f", "1/3", "2/3", 0.5841], ["Sn", "2c", "1/3", "2/3", 0.25], ["C", "2a", 0, 0, 0]], "relaxed_in": "BLYP", "starting_structure": "a calculated one from the Materials Project"}, "notes_on_the_results": {"notes": ["Elastic constants in GPa (atoms relaxed under strains of about 2%, x along a and y in the plane of a and b): C₁₁ = 207, C₁₂ = 66.2, C₁₃ = 70.1, C₃₃ = 208, C₄₄ = 72.0.", "A polycrystal, by Hill's mean: bulk modulus 115 GPa, shear modulus 70.5 GPa, Young's modulus 176 GPa, Poisson's ratio 0.25."]}, "run_times": {"this_calculation": ["Our DFT code, BLYP relaxation in a fixed cell for the elastic constants, 4 runs (8 atoms, 2,000 k-points): from 13 s (3 steps) to 94 s (5 steps) on 16 vCPUs (Intel Xeon), summing to 3.6 min."]}}